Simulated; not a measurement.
{"material": "amorphous Mg₀.₉P₀.₁O₁.₁₅ on Si", "family": "amorphous insulators on silicon, germanium and other cubic channels", "design": {"channel": "Si", "host": "Mg", "guest": "P", "share": 0.1, "nitrogen": 0}, "what": "one periodic stack of amorphous Mg₀.₉P₀.₁O₁.₁₅ and Si(001), with two interfaces", "formula": "Mg59O90P6Si88", "method": "A stack is periodic, with two abrupt interfaces on Si(001), and has no native oxide, interlayer, hydrogen or fixed charge. The insulator has just enough extra anions to take the electrons of the faces' cut bonds. The insulator was melted and quenched between the faces by the learned potential PET-MAD, with every mass set to 25 u, under restraints that keep the channel whole, its back bonds free of anions, the anions apart and the film unpolarised. Then r²SCAN relaxed it for up to about eight steps at one k-point, with the channel's inner planes held, and lined up the two sides by the potentials at their atoms. The insulator's edges are medians over 6 cells of the glass alone, which PET-MAD quenched and r²SCAN relaxed. They are from PBE0 with 1/ε∞ of exact exchange, in one snapshot of PET-MAD's zero-point and 300 K vibrations. The channel's edges are HSE06's at r²SCAN's lattice, with the valence edge raised as spin–orbit coupling raises r²SCAN's. The code is our DFT code, but for the channel's lattice and spin–orbit shift and the glass's ε∞, which are VASP's.", "check_against_measurements": {"summary": "This method failed its check, against internal photoemission from one group on 12 channels and photoemission from seven groups on silicon. Between channels, a change in the insulator's conduction edge over the channel's valence edge was 0.68 eV off (root mean square), where 0.5 was allowed and predicting no change gives 0.70. A change of insulator was 0.69 eV off for electrons, against 0.64, and 0.87 for holes, against 0.92. Without silica, both were about twice as far off as predicting no change. Against internal photoemission, the conduction edges of insulators other than silica lay 0.5 eV too low on silicon, on average, and 0.5 eV too high on germanium. Barriers for holes were 0.7 eV too high on average, and Al₂O₃'s and HfO₂'s on silicon 0.9 to 2.3 eV too high. Nine of the alloy channels weren't compared, SiGe among them. The channel's gap, which the barrier for electrons subtracts, is unchecked, as are the density, the permittivity and the bonds.", "properties": {}}, "caveats": ["The potential feels no long-range field, and it sets where the ions near the interface end up, and so the interface's dipole. Melting eight pairs again in r²SCAN moved their mean barriers by up to 0.7 eV, and the standard errors leave that out.", "A stack has a gap if r²SCAN gives it over 0.3 eV at its one k-point. The others are averaged in, and the mean is unsound if they are the majority.", "By our own rule, a cell is partly crystallised if its cations' strongest Bragg peak is over half a perfect crystal's. Glassy ones have 0.15 to 0.4 of it, and some lie between.", "The hybrid's gaps of these glasses can miss those of real films by about 2 eV either way. Silica's is 9.9 eV against a measured 8.9 (Afanas'ev and Stesmans, 2000)."], "against_photoemission": "This very pair wasn't compared. In the check's MgO on Si, the insulator's conduction edge over the channel's valence edge is 0.80 eV below one group's measured value, and the barrier for holes is 0.31 eV above what follows from that group's gap of the insulator. This design may miss by another amount.", "this_stack": {"electron_barrier_ev": 1.634, "hole_barrier_ev": 3.527, "r2scan_gap_at_one_k_point_ev": 0.269}, "mean_of_all_stacks": {"electron_barrier_ev": 1.872, "hole_barrier_ev": 3.289, "percent_with_a_gap": 60.0}, "partly_crystallised": false, "strongest_bragg_peak_of_the_cations": 0.2, "mean_atom_of_the_channel_faces": {"bonds_to_insulator_anions": 2.062, "bonds_to_insulator_cations": 0.0, "bonds_along_the_face": 0.0, "share_with_under_four_bonds": 0.0}, "largest_force_left_ev_angstrom": 0.321, "quench_ps": 14.7, "structure_from_learned_potential": {"lattice_angstrom": [[10.88, 0.0, 0.0], [0.0, 10.88, 0.0], [0.0, 0.0, 31.563]], "sites_fractional": [["Si", 0.0358, 0.0162, 0.4321], ["Si", 0.2347, 0.2345, 0.4326], ["Si", 0.9877, 0.4872, 0.4302], ["Si", 0.2739, 0.7898, 0.4351], ["Si", 0.4973, 0.9809, 0.4289], ["Si", 0.7811, 0.2725, 0.4397], ["Si", 0.5352, 0.5157, 0.4312], ["Si", 0.7515, 0.7254, 0.4292], ["Si", 0.1274, 0.3732, 0.3882], ["Si", 0.3798, 0.1258, 0.389], ["Si", 0.1379, 0.8818, 0.3851], ["Si", 0.3767, 0.6278, 0.3938], ["Si", 0.6367, 0.3691, 0.3894], ["Si", 0.8796, 0.1246, 0.3932], ["Si", 0.6334, 0.868, 0.3872], ["Si", 0.8843, 0.6219, 0.3836], ["Si", 0.9986, 0.249, 0.3459], ["Si", 0.2574, 0.0074, 0.343], ["Si", 0.0068, 0.7552, 0.3443], ["Si", 0.2534, 0.5033, 0.3473], ["Si", 0.5033, 0.2517, 0.3461], ["Si", 0.7547, 0.0027, 0.3469], ["Si", 0.4999, 0.7465, 0.3458], ["Si", 0.7514, 0.4983, 0.3438], ["Si", 0.125, 0.125, 0.3016], ["Si", 0.375, 0.375, 0.3016], ["Si", 0.125, 0.625, 0.3016], ["Si", 0.375, 0.875, 0.3016], ["Si", 0.625, 0.125, 0.3016], ["Si", 0.875, 0.375, 0.3016], ["Si", 0.625, 0.625, 0.3016], ["Si", 0.875, 0.875, 0.3016], ["Si", 0.0, 0.0, 0.2585], ["Si", 0.25, 0.25, 0.2585], ["Si", 0.0, 0.5, 0.2585], ["Si", 0.25, 0.75, 0.2585], ["Si", 0.5, 0.0, 0.2585], ["Si", 0.75, 0.25, 0.2585], ["Si", 0.5, 0.5, 0.2585], ["Si", 0.75, 0.75, 0.2585], ["Si", 0.125, 0.375, 0.2154], ["Si", 0.375, 0.125, 0.2154], ["Si", 0.125, 0.875, 0.2154], ["Si", 0.375, 0.625, 0.2154], ["Si", 0.625, 0.375, 0.2154], ["Si", 0.875, 0.125, 0.2154], ["Si", 0.625, 0.875, 0.2154], ["Si", 0.875, 0.625, 0.2154], ["Si", 0.0, 0.25, 0.1723], ["Si", 0.25, 0.0, 0.1723], ["Si", 0.0, 0.75, 0.1723], ["Si", 0.25, 0.5, 0.1723], ["Si", 0.5, 0.25, 0.1723], ["Si", 0.75, 0.0, 0.1723], ["Si", 0.5, 0.75, 0.1723], ["Si", 0.75, 0.5, 0.1723], ["Si", 0.125, 0.125, 0.1293], ["Si", 0.375, 0.375, 0.1293], ["Si", 0.125, 0.625, 0.1293], ["Si", 0.375, 0.875, 0.1293], ["Si", 0.625, 0.125, 0.1293], ["Si", 0.875, 0.375, 0.1293], ["Si", 0.625, 0.625, 0.1293], ["Si", 0.875, 0.875, 0.1293], ["Si", 0.9987, 0.0024, 0.0836], ["Si", 0.248, 0.2535, 0.0851], ["Si", 0.9983, 0.5005, 0.0861], ["Si", 0.2527, 0.749, 0.0864], ["Si", 0.4999, 0.0013, 0.084], ["Si", 0.7508, 0.2499, 0.0856], ["Si", 0.4979, 0.4987, 0.085], ["Si", 0.7491, 0.7563, 0.0842], ["Si", 0.1201, 0.376, 0.0417], ["Si", 0.3737, 0.1316, 0.0418], ["Si", 0.1307, 0.8739, 0.0432], ["Si", 0.3736, 0.6255, 0.0414], ["Si", 0.6279, 0.3759, 0.0422], ["Si", 0.8747, 0.1325, 0.0392], ["Si", 0.6256, 0.881, 0.0377], ["Si", 0.8727, 0.6241, 0.0429], ["Si", 0.9735, 0.2845, 0.9954], ["Si", 0.2684, 0.9874, 0.9996], ["Si", 0.0188, 0.729, 0.0029], ["Si", 0.2245, 0.5202, 1.0], ["Si", 0.5197, 0.2382, 0.9986], ["Si", 0.7294, 0.0342, 0.9945], ["Si", 0.5246, 0.723, 0.9989], ["Si", 0.7436, 0.507, 0.998], ["Mg", 0.2551, 0.468, 0.8112], ["O", 0.9514, 0.1764, 0.6853], ["Mg", 0.4007, 0.9437, 0.838], ["Mg", 0.8392, 0.565, 0.6942], ["O", 0.2231, 0.9957, 0.8339], ["Mg", 0.303, 0.5275, 0.6922], ["P", 0.7631, 0.5462, 0.7977], ["O", 0.1023, 0.7478, 0.6217], ["Mg", 0.35, 0.1307, 0.9339], ["Mg", 0.4029, 0.85, 0.9194], ["O", 0.6437, 0.6215, 0.442], ["Mg", 0.6936, 0.3295, 0.7495], ["O", 0.7651, 0.347, 0.6098], ["Mg", 0.8263, 0.2521, 0.8386], ["Mg", 0.3688, 0.4127, 0.6048], ["O", 0.2938, 0.2919, 0.8065], ["O", 0.1337, 0.1264, 0.4458], ["O", 0.2482, 0.0797, 0.5456], ["Mg", 0.1112, 0.3425, 0.8982], ["O", 0.2389, 0.3751, 0.7174], ["O", 0.8838, 0.384, 0.4438], ["O", 0.5006, 0.7265, 0.9481], ["O", 0.1736, 0.64, 0.7171], ["O", 0.0191, 0.3286, 0.5678], ["O", 0.288, 0.3066, 0.4719], ["Mg", 0.6289, 0.6374, 0.9173], ["Mg", 0.0238, 0.5732, 0.8335], ["O", 0.9819, 0.4567, 0.6766], ["O", 0.4087, 0.521, 0.5539], ["Mg", 0.2411, 0.7184, 0.7693], ["O", 0.9613, 0.9601, 0.7765], ["O", 0.3782, 0.2666, 0.5601], ["O", 0.779, 0.1109, 0.5631], ["O", 0.0049, 0.0451, 0.5667], ["Mg", 0.2688, 0.9354, 0.6899], ["O", 0.2582, 0.4689, 0.9532], ["O", 0.7791, 0.1931, 0.7781], ["O", 0.0757, 0.5708, 0.5729], ["Mg", 0.6227, 0.366, 0.9147], ["O", 0.3638, 0.8254, 0.6515], ["Mg", 0.1373, 0.2203, 0.6973], ["Mg", 0.6403, 0.2529, 0.6409], ["O", 0.2883, 0.8908, 0.752], ["O", 0.4753, 0.5826, 0.7032], ["O", 0.8897, 0.6838, 0.5966], ["O", 0.7353, 0.7579, 0.8895], ["P", 0.6418, 0.9661, 0.6809], ["Mg", 0.0901, 0.4795, 0.7299], ["Mg", 0.6142, 0.109, 0.8929], ["Mg", 0.8675, 0.3205, 0.6631], ["O", 0.864, 0.6301, 0.8122], ["Mg", 0.3967, 0.3856, 0.5095], ["O", 0.0191, 0.5017, 0.8943], ["Mg", 0.8826, 0.1367, 0.9106], ["O", 0.7308, 0.8861, 0.7973], ["Mg", 0.5039, 0.5531, 0.7613], ["P", 0.8643, 0.9877, 0.5674], ["Mg", 0.5113, 0.7294, 0.671], ["Mg", 0.1135, 0.1847, 0.582], ["Mg", 0.1119, 0.9513, 0.5261], ["O", 0.0938, 0.9345, 0.6882], ["Mg", 0.8787, 0.4223, 0.9239], ["O", 0.2597, 0.2331, 0.8935], ["O", 0.122, 0.6285, 0.9836], ["O", 0.4681, 0.2885, 0.9524], ["O", 0.4446, 0.029, 0.8938], ["Mg", 0.1331, 0.1005, 0.8736], ["O", 0.4695, 0.7905, 0.8572], ["O", 0.6348, 0.621, 0.0015], ["O", 0.4886, 0.0674, 0.541], ["O", 0.858, 0.9434, 0.6164], ["O", 0.9709, 0.7993, 0.9604], ["Mg", 0.1697, 0.6017, 0.9155], ["O", 0.0065, 0.2501, 0.9454], ["Mg", 0.2794, 0.695, 0.6181], ["Mg", 0.4, 0.6269, 0.8552], ["O", 0.8196, 0.73, 0.4747], ["Mg", 0.842, 0.8503, 0.7476], ["O", 0.7745, 0.9641, 0.6984], ["O", 0.3641, 0.5993, 0.7936], ["O", 0.7642, 0.0741, 0.8579], ["O", 0.2208, 0.784, 0.9076], ["O", 0.7504, 0.4239, 0.823], ["O", 0.6246, 0.8635, 0.6448], ["O", 0.3897, 0.8836, 0.4451], ["Mg", 0.9232, 0.1246, 0.7467], ["Mg", 0.6695, 0.0581, 0.8009], ["O", 0.7902, 0.0092, 0.9474], ["O", 0.0436, 0.7838, 0.5457], ["O", 0.4802, 0.3354, 0.6442], ["O", 0.7462, 0.2365, 0.4875], ["P", 0.0255, 0.6986, 0.584], ["O", 0.1259, 0.7123, 0.8172], ["Mg", 0.8339, 0.2935, 0.5551], ["Mg", 0.0074, 0.7453, 0.4835], ["Mg", 0.8455, 0.8543, 0.9212], ["O", 0.6198, 0.134, 0.9798], ["Mg", 0.7968, 0.7736, 0.6419], ["O", 0.4861, 0.0653, 0.8021], ["O", 0.5882, 0.0383, 0.462], ["O", 0.8205, 0.4759, 0.5355], ["Mg", 0.5852, 0.479, 0.6665], ["O", 0.4197, 0.7522, 0.5692], ["O", 0.8898, 0.7391, 0.6989], ["Mg", 0.9985, 0.4693, 0.5288], ["O", 0.5255, 0.5064, 0.8843], ["O", 0.7158, 0.6036, 0.6511], ["Mg", 0.0658, 0.7557, 0.6865], ["O", 0.0017, 0.953, 0.886], ["O", 0.5243, 0.4623, 0.4783], ["O", 0.3849, 0.0757, 0.6087], ["O", 0.0813, 0.4494, 0.7921], ["O", 0.0294, 0.5555, 0.4734], ["Mg", 0.8779, 0.9502, 0.8318], ["O", 0.3822, 0.9185, 0.9778], ["O", 0.5534, 0.9208, 0.7155], ["P", 0.4878, 0.6274, 0.5723], ["O", 0.3385, 0.1206, 0.7091], ["O", 0.724, 0.5011, 0.9443], ["O", 0.6357, 0.6118, 0.8022], ["Mg", 0.369, 0.4006, 0.9092], ["P", 0.3757, 0.1232, 0.5618], ["Mg", 0.1444, 0.8428, 0.8547], ["O", 0.0968, 0.1637, 0.756], ["O", 0.7766, 0.5072, 0.7509], ["O", 0.6064, 0.088, 0.6616], ["O", 0.8742, 0.3971, 0.9879], ["Mg", 0.3646, 0.2828, 0.7499], ["O", 0.1927, 0.2536, 0.6344], ["Mg", 0.1063, 0.8947, 0.9371], ["O", 0.1917, 0.7721, 0.476], ["Mg", 0.7682, 0.5302, 0.5936], ["Mg", 0.6565, 0.0969, 0.513], ["Mg", 0.3626, 0.2009, 0.6546], ["O", 0.5381, 0.2618, 0.8688], ["O", 0.6184, 0.628, 0.5545], ["O", 0.4905, 0.6008, 0.6204], ["Mg", 0.9493, 0.0104, 0.6639], ["O", 0.0136, 0.2261, 0.8545], ["O", 0.0066, 0.9393, 0.4744], ["Mg", 0.1119, 0.2736, 0.8018], ["Mg", 0.6461, 0.7767, 0.8369], ["Mg", 0.4602, 0.9074, 0.6062], ["O", 0.1948, 0.0429, 0.9569], ["Mg", 0.563, 0.401, 0.8319], ["Mg", 0.099, 0.4276, 0.6224], ["O", 0.2538, 0.5221, 0.6328], ["O", 0.7051, 0.3495, 0.6899], ["Mg", 0.1415, 0.9924, 0.7712], ["O", 0.78, 0.2847, 0.9006], ["Mg", 0.7119, 0.5778, 0.5025], ["Mg", 0.3884, 0.1867, 0.8443], ["O", 0.2675, 0.5088, 0.8714], ["O", 0.5264, 0.3739, 0.7702], ["Mg", 0.4261, 0.0067, 0.7483]]}, "structure_after_r2scan": {"lattice_angstrom": [[10.88, 0.0, 0.0], [0.0, 10.88, 0.0], [0.0, 0.0, 31.563]], "sites_fractional": [["Si", 0.0364, 0.0174, 0.4341], ["Si", 0.2332, 0.2361, 0.4329], ["Si", 0.981, 0.485, 0.4323], ["Si", 0.2681, 0.7813, 0.434], ["Si", 0.4914, 0.972, 0.4316], ["Si", 0.7739, 0.2718, 0.441], ["Si", 0.5313, 0.5176, 0.4322], ["Si", 0.7485, 0.7268, 0.4294], ["Si", 0.124, 0.3751, 0.3886], ["Si", 0.3796, 0.1241, 0.3904], ["Si", 0.1336, 0.8812, 0.3855], ["Si", 0.3751, 0.6254, 0.3924], ["Si", 0.6324, 0.369, 0.3903], ["Si", 0.8765, 0.1235, 0.3945], ["Si", 0.6314, 0.8688, 0.387], ["Si", 0.8822, 0.621, 0.3841], ["Si", 0.9968, 0.2481, 0.3471], ["Si", 0.2562, 0.0064, 0.3444], ["Si", 0.005, 0.7539, 0.3446], ["Si", 0.2512, 0.5016, 0.3469], ["Si", 0.5017, 0.2499, 0.3466], ["Si", 0.7537, 0.0025, 0.3471], ["Si", 0.4994, 0.7463, 0.3461], ["Si", 0.7493, 0.4967, 0.3449], ["Si", 0.125, 0.125, 0.3016], ["Si", 0.375, 0.375, 0.3016], ["Si", 0.125, 0.625, 0.3016], ["Si", 0.375, 0.875, 0.3016], ["Si", 0.625, 0.125, 0.3016], ["Si", 0.875, 0.375, 0.3016], ["Si", 0.625, 0.625, 0.3016], ["Si", 0.875, 0.875, 0.3016], ["Si", 0.0, 0.0, 0.2585], ["Si", 0.25, 0.25, 0.2585], ["Si", 0.0, 0.5, 0.2585], ["Si", 0.25, 0.75, 0.2585], ["Si", 0.5, 0.0, 0.2585], ["Si", 0.75, 0.25, 0.2585], ["Si", 0.5, 0.5, 0.2585], ["Si", 0.75, 0.75, 0.2585], ["Si", 0.125, 0.375, 0.2154], ["Si", 0.375, 0.125, 0.2154], ["Si", 0.125, 0.875, 0.2154], ["Si", 0.375, 0.625, 0.2154], ["Si", 0.625, 0.375, 0.2154], ["Si", 0.875, 0.125, 0.2154], ["Si", 0.625, 0.875, 0.2154], ["Si", 0.875, 0.625, 0.2154], ["Si", 0.0, 0.25, 0.1723], ["Si", 0.25, 0.0, 0.1723], ["Si", 0.0, 0.75, 0.1723], ["Si", 0.25, 0.5, 0.1723], ["Si", 0.5, 0.25, 0.1723], ["Si", 0.75, 0.0, 0.1723], ["Si", 0.5, 0.75, 0.1723], ["Si", 0.75, 0.5, 0.1723], ["Si", 0.125, 0.125, 0.1293], ["Si", 0.375, 0.375, 0.1293], ["Si", 0.125, 0.625, 0.1293], ["Si", 0.375, 0.875, 0.1293], ["Si", 0.625, 0.125, 0.1293], ["Si", 0.875, 0.375, 0.1293], ["Si", 0.625, 0.625, 0.1293], ["Si", 0.875, 0.875, 0.1293], ["Si", 0.9953, 0.0046, 0.0849], ["Si", 0.2453, 0.2535, 0.0851], ["Si", 0.998, 0.4993, 0.0863], ["Si", 0.2494, 0.7502, 0.087], ["Si", 0.4986, 0.0014, 0.0851], ["Si", 0.7479, 0.2522, 0.0862], ["Si", 0.4944, 0.5013, 0.0858], ["Si", 0.747, 0.7562, 0.085], ["Si", 0.1156, 0.3726, 0.0407], ["Si", 0.3678, 0.1258, 0.0429], ["Si", 0.1196, 0.8715, 0.0451], ["Si", 0.3686, 0.626, 0.0421], ["Si", 0.6192, 0.3751, 0.0435], ["Si", 0.8706, 0.1325, 0.0404], ["Si", 0.6205, 0.8793, 0.0392], ["Si", 0.8658, 0.6195, 0.0444], ["Si", 0.9619, 0.2841, 0.9952], ["Si", 0.2615, 0.977, 0.0029], ["Si", 0.0094, 0.7252, 0.0048], ["Si", 0.2197, 0.5208, 0.001], ["Si", 0.5109, 0.2351, 0.0011], ["Si", 0.7231, 0.0329, 0.9982], ["Si", 0.5163, 0.7256, 0.0002], ["Si", 0.7313, 0.5074, 0.9995], ["Mg", 0.2319, 0.4689, 0.8114], ["O", 0.9283, 0.1844, 0.6821], ["Mg", 0.373, 0.9372, 0.8428], ["Mg", 0.8209, 0.5727, 0.6956], ["O", 0.2008, 0.0021, 0.8362], ["Mg", 0.2819, 0.5359, 0.6929], ["P", 0.7391, 0.5425, 0.7965], ["O", 0.0881, 0.7562, 0.6226], ["Mg", 0.3323, 0.1363, 0.9355], ["Mg", 0.3858, 0.844, 0.9234], ["O", 0.6381, 0.6254, 0.4414], ["Mg", 0.6703, 0.3255, 0.7506], ["O", 0.73, 0.3604, 0.6107], ["Mg", 0.8058, 0.2469, 0.8377], ["Mg", 0.3604, 0.4401, 0.6048], ["O", 0.2646, 0.2912, 0.8048], ["O", 0.1325, 0.1291, 0.4463], ["O", 0.2143, 0.1012, 0.5501], ["Mg", 0.0882, 0.3417, 0.8968], ["O", 0.2143, 0.384, 0.7169], ["O", 0.8795, 0.3794, 0.4454], ["O", 0.4948, 0.7234, 0.9491], ["O", 0.1549, 0.6501, 0.7181], ["O", 0.9863, 0.3377, 0.5704], ["O", 0.2854, 0.3107, 0.4717], ["Mg", 0.6151, 0.6331, 0.9167], ["Mg", 0.0018, 0.5757, 0.8344], ["O", 0.9589, 0.4622, 0.6781], ["O", 0.3877, 0.5504, 0.551], ["Mg", 0.2205, 0.725, 0.7711], ["O", 0.9447, 0.9605, 0.7802], ["O", 0.338, 0.2955, 0.5624], ["O", 0.743, 0.1219, 0.5683], ["O", 0.9704, 0.055, 0.577], ["Mg", 0.2502, 0.9468, 0.6939], ["O", 0.2551, 0.4742, 0.9539], ["O", 0.7581, 0.1883, 0.7774], ["O", 0.0537, 0.577, 0.5744], ["Mg", 0.6024, 0.3577, 0.9165], ["O", 0.3577, 0.8369, 0.6576], ["Mg", 0.1004, 0.2366, 0.6975], ["Mg", 0.6116, 0.2463, 0.6393], ["O", 0.2689, 0.9017, 0.7554], ["O", 0.4572, 0.5762, 0.7033], ["O", 0.8736, 0.6937, 0.6003], ["O", 0.7229, 0.7551, 0.8897], ["P", 0.6389, 0.9836, 0.6908], ["Mg", 0.0687, 0.4914, 0.7309], ["Mg", 0.5661, 0.0969, 0.875], ["Mg", 0.84, 0.327, 0.6623], ["O", 0.8415, 0.623, 0.8118], ["Mg", 0.3782, 0.4059, 0.5098], ["O", 0.0018, 0.5035, 0.8952], ["Mg", 0.8431, 0.1379, 0.9134], ["O", 0.7156, 0.8776, 0.7978], ["Mg", 0.4814, 0.5516, 0.7619], ["P", 0.8281, 0.9997, 0.5714], ["Mg", 0.504, 0.7145, 0.6696], ["Mg", 0.0831, 0.1993, 0.5856], ["Mg", 0.0765, 0.9687, 0.5339], ["O", 0.0758, 0.9425, 0.6863], ["Mg", 0.8595, 0.425, 0.924], ["O", 0.2347, 0.2317, 0.8951], ["O", 0.114, 0.6265, 0.9856], ["O", 0.4554, 0.2839, 0.9551], ["O", 0.4162, 0.019, 0.8982], ["Mg", 0.1024, 0.1008, 0.876], ["O", 0.4532, 0.7864, 0.8584], ["O", 0.632, 0.6278, 0.0047], ["O", 0.4532, 0.1101, 0.5364], ["O", 0.8147, 0.9474, 0.6191], ["O", 0.9593, 0.7921, 0.9618], ["Mg", 0.1556, 0.5997, 0.9165], ["O", 0.9873, 0.2455, 0.9449], ["Mg", 0.2683, 0.7134, 0.62], ["Mg", 0.3824, 0.6242, 0.8555], ["O", 0.8146, 0.7343, 0.4751], ["Mg", 0.8344, 0.847, 0.751], ["O", 0.7747, 0.9912, 0.7046], ["O", 0.3411, 0.6006, 0.7935], ["O", 0.7399, 0.0743, 0.858], ["O", 0.2042, 0.7832, 0.9079], ["O", 0.7255, 0.4174, 0.8199], ["O", 0.6197, 0.8521, 0.6718], ["O", 0.3813, 0.8763, 0.4455], ["Mg", 0.8957, 0.117, 0.743], ["Mg", 0.6491, 0.0444, 0.7906], ["O", 0.7844, 0.0032, 0.9519], ["O", 0.0262, 0.7916, 0.5475], ["O", 0.4567, 0.3415, 0.644], ["O", 0.7326, 0.2383, 0.4887], ["P", 0.0083, 0.7059, 0.5858], ["O", 0.1031, 0.7163, 0.8181], ["Mg", 0.8038, 0.3061, 0.5566], ["Mg", 0.0043, 0.7461, 0.4843], ["Mg", 0.831, 0.8497, 0.9238], ["O", 0.6167, 0.1355, 0.9852], ["Mg", 0.7779, 0.7777, 0.6464], ["O", 0.4714, 0.0621, 0.8118], ["O", 0.579, 0.0176, 0.4677], ["O", 0.7965, 0.4869, 0.537], ["Mg", 0.5712, 0.4697, 0.6683], ["O", 0.4095, 0.7773, 0.5748], ["O", 0.8746, 0.7441, 0.7008], ["Mg", 0.9739, 0.4756, 0.5307], ["O", 0.5096, 0.5052, 0.8846], ["O", 0.6923, 0.6082, 0.6535], ["Mg", 0.0488, 0.7648, 0.6867], ["O", 0.9828, 0.9492, 0.8877], ["O", 0.5182, 0.4717, 0.4804], ["O", 0.3669, 0.102, 0.6086], ["O", 0.0586, 0.4543, 0.7921], ["O", 0.0169, 0.5526, 0.4761], ["Mg", 0.8537, 0.9496, 0.8342], ["O", 0.3656, 0.8873, 0.9848], ["O", 0.5643, 0.9993, 0.7316], ["P", 0.4708, 0.6494, 0.5718], ["O", 0.3233, 0.1306, 0.7107], ["O", 0.7044, 0.4981, 0.9464], ["O", 0.6132, 0.6095, 0.8024], ["Mg", 0.3543, 0.3972, 0.9086], ["P", 0.3442, 0.1517, 0.5622], ["Mg", 0.1187, 0.8453, 0.8565], ["O", 0.0678, 0.1668, 0.7543], ["O", 0.7503, 0.5082, 0.7491], ["O", 0.5893, 0.0669, 0.6551], ["O", 0.8645, 0.3982, 0.988], ["Mg", 0.3394, 0.2923, 0.7489], ["O", 0.1589, 0.2646, 0.6372], ["Mg", 0.093, 0.8935, 0.9398], ["O", 0.1843, 0.7482, 0.473], ["Mg", 0.7439, 0.5424, 0.5946], ["Mg", 0.6287, 0.1096, 0.5148], ["Mg", 0.3272, 0.222, 0.6561], ["O", 0.4972, 0.2645, 0.8705], ["O", 0.6022, 0.6499, 0.5549], ["O", 0.4724, 0.6047, 0.6187], ["Mg", 0.9373, 0.0218, 0.6586], ["O", 0.9926, 0.2286, 0.8532], ["O", 0.0079, 0.9437, 0.4773], ["Mg", 0.0822, 0.2768, 0.8002], ["Mg", 0.6288, 0.7726, 0.8378], ["Mg", 0.4529, 0.9451, 0.6203], ["O", 0.192, 0.0348, 0.9599], ["Mg", 0.5405, 0.3977, 0.8326], ["Mg", 0.08, 0.4395, 0.6243], ["O", 0.2361, 0.537, 0.6334], ["O", 0.6778, 0.3329, 0.6907], ["Mg", 0.1193, 0.002, 0.7751], ["O", 0.7614, 0.2926, 0.8985], ["Mg", 0.6926, 0.5902, 0.5034], ["Mg", 0.3466, 0.188, 0.8449], ["O", 0.25, 0.5046, 0.8714], ["O", 0.5017, 0.372, 0.7709], ["Mg", 0.4008, 0.0254, 0.755]]}, "definitions": "The barrier for holes is the channel's valence edge less the insulator's, and that for electrons is the insulator's conduction edge less the channel's. By our own rule, the glass's valence edge passes over one filled level for every 20 anions, which in oxides usually puts it 0.2 to 0.7 eV under the highest, and with nitrogen can put it further. Its conduction edge passes over up to as many empty levels that are spread over fewer than ten atoms.", "run_times": ["r²SCAN and HSE06 on the channel's crystal in our DFT code (8 atoms): 26 s on 16 vCPUs (Intel Xeon).", "melt, quench and vibrations of the glass with PET-MAD, 6 runs (129 atoms): 1,423 to 2,950 s each on 4 vCPUs (AMD EPYC, Intel Xeon).", "r²SCAN relaxation of the glass in our DFT code, 6 runs (129 atoms): 160 to 413 s each on 16 vCPUs (Intel Xeon).", "levels of the glass in our DFT code, once with HSE06 and twice with dielectric-dependent PBE0, 6 runs (129 atoms): 601 to 779 s each on 16 vCPUs (Intel Xeon).", "melt and quench of the insulator on the channel with PET-MAD, 10 runs (243 atoms): 564 to 1,978 s each on 16 vCPUs (AMD EPYC, Intel Xeon).", "r²SCAN relaxation of the stack in our DFT code, 10 runs (243 atoms): 98 to 463 s each on 16 vCPUs (AMD EPYC, Intel Xeon)."]}